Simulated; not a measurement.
{"formula": "TeSe2", "space_group": "R-3m", "property": "electronic permittivity and Born charges", "method": {"name": "HSE06 perturbation theory, with the ions held, on the structure from r²SCAN+rVV10", "program": "dft", "known_error": "In our tests of HSE06 on 19 crystals without moments, the electronic permittivity was typically 2% from the measured one, and at worst 35% too low."}, "notes": ["The indices and the reflectance, at normal incidence, hold well below the gap and above the vibrations, and the polarisability is by Clausius and Mossotti's relation. A single permittivity is a mean over directions, and the single index and the reflectance follow from the mean electronic permittivity. The principal indices are listed lowest first, and the birefringence is their spread.", "Tensors have x along a and y in the plane of a and b, and a Born tensor is that of the atom at its site's listed position, with a row for each direction of the field.", "The structure's stability wasn't tested in HSE06.", "The values leave out spin–orbit coupling."], "caution": "Some of these results are doubtful; see the notes after them.", "values": {"electronic_permittivity": 15.9, "refractive_index": 3.98, "principal_refractive_indices": [2.549, 4.532, 4.532], "birefringence": 1.983, "reflectance_below_the_gap": 0.358, "electronic_polarisability_Å3_per_formula_unit": 18.2, "electronic_permittivity_tensor": [[20.5, 0, 0], [0, 20.5, 0], [0, 0, 6.5]], "born_charges_e": [{"site": "Te", "mean": 6.88, "tensor": [[10.05, 0, 0], [0, 10.05, 0], [0, 0, 0.55]]}, {"site": "Se", "mean": -3.44, "tensor": [[-5.03, 0, 0], [0, -5.03, 0], [0, 0, -0.27]]}]}, "structure": {"cell": {"a": 3.92, "c": 20.69}, "sites": [["Te", "3a", 0, 0, 0], ["Se", "6c", 0, 0, 0.4141]], "relaxed_in": "r²SCAN+rVV10", "starting_structure": "a calculated one from the Open Quantum Materials Database"}, "ground_state": {"method": "r²SCAN+rVV10", "program": "dft", "energy_above_hull_meV_per_atom": 48, "magnetic_order": "none"}, "notes_on_the_results": {"notes": ["Where the gap without exact exchange is narrow or closed, as it is here, HSE06's electronic permittivity can be far off.", "The remaining notes are on the crystal's structure and ground state.", "The crystal lies 48 meV per atom above another structure of this formula, one from the Materials Project in space group C2, whose strongest bonds, judged by their lengths, form chains.", "In r²SCAN+rVV10, a gap as narrow as this crystal's is often half the real one, or less."]}, "run_times": {"this_property": ["HSE06 single point (3 atoms, 108 k-points): 5 s on 16 vCPUs (Intel Xeon).", "HSE06 DFPT permittivity and Born charges with their ground state (3 atoms, 108 k-points, 864-point k-mesh for the field's response in a reduced basis, 2,592-point k-mesh for the sum of the electric susceptibility, 3×3×3 k-mesh for the exact exchange in that response): 7.0 min on 16 vCPUs (Intel Xeon).", "Together these used 1.9 vCPU-hours."]}}